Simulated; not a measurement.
{"material": "Ag₉In₄", "family": "compounds of solder joints and wire bonds", "design": {"compound": "Ag9In4", "pad": "Ag", "solder": "In"}, "formula": "Ag9In4", "started_from": "a measured structure of the plain compound (Brandon et al., Acta Crystallographica B, 1977; Crystallography Open Database 2105384)", "space_group_of_that_start": "P-43m", "method": "r²SCAN, at 0 K, with the cell and atoms relaxed and without spin–orbit coupling", "check_against_measurements": {"summary": "For plain compounds the change of volume passed its check against diffraction, where differences between two missed by 1.6 percentage points (root mean square, 106 crystals), or 2.1 for those of Fe and Co (19). Differences in the heat missed calorimetry's by 11 kJ for each mole of atoms on 44 crystals, and by 9 on 8 of Fe and Co. Young's modulus was compared with measurements on 15, one of them calculated in another structure, while Fe₃Al, tried later, gave no value. The energy above rivals is unchecked.", "properties": {"change of volume": {"bar": "met", "least_change_taken_as_resolved": "2.2 percentage points"}, "heat of reaction": {"bar": "missed, with an error in a change of 11 kJ for each mole of atoms, against a bar of 8 and 27 for predicting no change", "least_change_taken_as_resolved": "11.1 kJ/mol of atoms"}, "Young's modulus": {"bar": "missed, with an error in a ratio of a factor of 1.33, against a bar of 1.22 and 1.58 for predicting no change", "least_change_taken_as_resolved": "34%"}}}, "warnings": "The compound is in the lowest of the ordered structures that were tried, which isn't always the one that is known, and it may form only when hot or under pressure. Most measured compounds of Cu, Ni, Fe and Co give out more heat than is calculated, so a positive heat needn't mean that one doesn't form. The rivals are the elements and a list of binary compounds, calculated in the same way, with no solid solutions or ternary compounds. Phonons aren't tested.", "volume_change_on_forming_from_the_solid_elements_percent": -6.21, "heat_of_formation_kJ_per_mole_of_atoms": -5.41, "energy_above_its_rivals_kJ_per_mole_of_atoms": -1.41, "rivals_lowest_mixture_by_shares_of_the_atoms": {"Ag3In": 0.862, "AgIn2": 0.138}, "largest_move_of_an_atom_on_relaxing_angstrom": 0.15, "largest_strain_of_the_cells_shape_percent": 0.0, "passes_the_test_of_stability": true, "test_of_stability": "On relaxing, no atom moves by over 0.6 Å and the cell's shape strains by at most 12%. The crystal also lies at most 5 kJ for each mole of atoms above its rivals, or, if the compound without additives already lies above its own rivals, at most 5 kJ more than that.", "volume_cubic_angstrom_per_atom": 18.808, "density_g_per_cm3": 9.712, "structure_before_relaxing": {"cell_angstrom": [[9.922, 0.0, 0.0], [0.0, 9.922, 0.0], [0.0, 0.0, 9.922]], "symbols": ["Ag", "Ag", "Ag", "Ag", "Ag", "Ag", "Ag", "Ag", "Ag", "Ag", "Ag", "Ag", "Ag", "Ag", "Ag", "Ag", "Ag", "Ag", "Ag", "Ag", "Ag", "Ag", "Ag", "Ag", "Ag", "Ag", "Ag", "Ag", "Ag", "Ag", "Ag", "Ag", "Ag", "Ag", "Ag", "Ag", "In", "In", "In", "In", "In", "In", "In", "In", "In", "In", "In", "In", "In", "In", "In", "In"], "fractional_positions": [[0.105, 0.105, 0.105], [0.105, 0.895, 0.895], [0.895, 0.895, 0.105], [0.895, 0.105, 0.895], [0.338, 0.338, 0.338], [0.338, 0.662, 0.662], [0.662, 0.662, 0.338], [0.662, 0.338, 0.662], [0.818, 0.818, 0.818], [0.818, 0.182, 0.182], [0.182, 0.182, 0.818], [0.182, 0.818, 0.182], [0.354, 0.0, 0.0], [0.0, 0.646, 0.0], [0.646, 0.0, 0.0], [0.0, 0.354, 0.0], [0.0, 0.0, 0.646], [0.0, 0.0, 0.354], [0.145, 0.5, 0.5], [0.5, 0.855, 0.5], [0.855, 0.5, 0.5], [0.5, 0.145, 0.5], [0.5, 0.5, 0.855], [0.5, 0.5, 0.145], [0.18, 0.18, 0.534], [0.18, 0.82, 0.466], [0.82, 0.82, 0.534], [0.82, 0.18, 0.466], [0.534, 0.18, 0.18], [0.466, 0.18, 0.82], [0.534, 0.82, 0.82], [0.466, 0.82, 0.18], [0.18, 0.534, 0.18], [0.82, 0.466, 0.18], [0.82, 0.534, 0.82], [0.18, 0.466, 0.82], [0.622, 0.622, 0.622], [0.622, 0.378, 0.378], [0.378, 0.378, 0.622], [0.378, 0.622, 0.378], [0.308, 0.308, 0.03], [0.308, 0.692, 0.97], [0.692, 0.692, 0.03], [0.692, 0.308, 0.97], [0.03, 0.308, 0.308], [0.97, 0.308, 0.692], [0.03, 0.692, 0.692], [0.97, 0.692, 0.308], [0.308, 0.03, 0.308], [0.692, 0.97, 0.308], [0.692, 0.03, 0.692], [0.308, 0.97, 0.692]]}, "structure_after_relaxing": {"cell_angstrom": [[9.9261, 0.0, -0.0], [-0.0, 9.9261, 0.0], [-0.0, 0.0, 9.9261]], "symbols": ["Ag", "Ag", "Ag", "Ag", "Ag", "Ag", "Ag", "Ag", "Ag", "Ag", "Ag", "Ag", "Ag", "Ag", "Ag", "Ag", "Ag", "Ag", "Ag", "Ag", "Ag", "Ag", "Ag", "Ag", "Ag", "Ag", "Ag", "Ag", "Ag", "Ag", "Ag", "Ag", "Ag", "Ag", "Ag", "Ag", "In", "In", "In", "In", "In", "In", "In", "In", "In", "In", "In", "In", "In", "In", "In", "In"], "fractional_positions": [[0.10507, 0.10507, 0.10507], [0.10507, 0.89493, 0.89493], [0.89493, 0.89493, 0.10507], [0.89493, 0.10507, 0.89493], [0.32905, 0.32905, 0.32905], [0.32905, 0.67095, 0.67095], [0.67095, 0.67095, 0.32905], [0.67095, 0.32905, 0.67095], [0.82585, 0.82585, 0.82585], [0.82585, 0.17415, 0.17415], [0.17415, 0.17415, 0.82585], [0.17415, 0.82585, 0.17415], [0.35616, -0.0, -0.0], [-0.0, 0.64384, -0.0], [0.64384, -0.0, -0.0], [-0.0, 0.35616, -0.0], [-0.0, -0.0, 0.64384], [-0.0, -0.0, 0.35616], [0.14317, 0.5, 0.5], [0.5, 0.85683, 0.5], [0.85683, 0.5, 0.5], [0.5, 0.14317, 0.5], [0.5, 0.5, 0.85683], [0.5, 0.5, 0.14317], [0.18294, 0.18294, 0.52991], [0.18294, 0.81706, 0.47009], [0.81706, 0.81706, 0.52991], [0.81706, 0.18294, 0.47009], [0.52991, 0.18294, 0.18294], [0.47009, 0.18294, 0.81706], [0.52991, 0.81706, 0.81706], [0.47009, 0.81706, 0.18294], [0.18294, 0.52991, 0.18294], [0.81706, 0.47009, 0.18294], [0.81706, 0.52991, 0.81706], [0.18294, 0.47009, 0.81706], [0.62117, 0.62117, 0.62117], [0.62117, 0.37883, 0.37883], [0.37883, 0.37883, 0.62117], [0.37883, 0.62117, 0.37883], [0.3102, 0.3102, 0.03381], [0.3102, 0.6898, 0.96619], [0.6898, 0.6898, 0.03381], [0.6898, 0.3102, 0.96619], [0.03381, 0.3102, 0.3102], [0.96619, 0.3102, 0.6898], [0.03381, 0.6898, 0.6898], [0.96619, 0.6898, 0.3102], [0.3102, 0.03381, 0.3102], [0.6898, 0.96619, 0.3102], [0.6898, 0.03381, 0.6898], [0.3102, 0.96619, 0.6898]]}, "hill_moduli_GPa": {"young": 99.8, "bulk": 88.3, "shear": 38.0}, "elastic_constants_in_the_relaxed_structures_axes_GPa": [[140.8, 62.1, 62.1, 0.0, -0.0, -0.0], [62.1, 140.8, 62.1, -0.0, -0.0, -0.0], [62.1, 62.1, 140.8, 0.0, -0.0, 0.0], [0.0, -0.0, 0.0, 37.2, 0.0, 0.0], [-0.0, -0.0, -0.0, 0.0, 37.2, -0.0], [-0.0, -0.0, 0.0, 0.0, -0.0, 37.2]], "elasticity": "Voigt order xx, yy, zz, yz, xz, xy, with engineering shears, from stresses under strains of about 1% with the atoms relaxed. The moduli are Hill's means for random grains.", "run_times": ["r²SCAN relaxation of the cell, 2 runs (52 atoms): 304 to 772 s each on 16 vCPUs (Intel Xeon).", "r²SCAN relaxation in a strained cell, 3 runs (52 atoms): 291 to 1,443 s each on 60 vCPUs (AMD EPYC).", "r²SCAN bands in the DFT code (52 atoms): 94 s on 16 vCPUs (Intel Xeon)."]}